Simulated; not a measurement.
{"formula": "CsGdZnO3", "space_group": "Cmcm", "property": "Mössbauer parameters", "of": {"nucleus": "155Gd"}, "method": {"name": "r²SCAN", "program": "dft", "known_error": "In our tests its isomer shifts missed 17 measured ones by 0.02 mm/s on average, of a range of 0.7."}, "notes": ["The parameters are for atoms at rest. Velocities are for the γ ray of 86.5 keV. The coupling is eQVzz, for the ground level's tabulated quadrupole moment Q of +1270 mb (Stone, IAEA, INDC(NDS)-0833, 2021).", "The isomer shift is against a source in SmPd₃, from the density at the nucleus by a straight line that is fitted to the measured shifts of 17 sites. Thirteen of those sites are in closely related silicides, and none is in an oxide. In our tests on three metals, Vzz was 0.4 to 1.6 times the measured one.", "Spin–orbit coupling is left out, which can move the gradients at and beside Gd. In our tests it moved some heavy elements' by next to nothing, and Bi's in Bi₂Se₃ by over half.", "The gradients are those of the magnetic state, whose order, uneven filling of the orbitals or slight distortion can give a site a gradient or an asymmetry that the structure's symmetry forbids.", "The remaining notes are on the crystal's structure and ground state.", "The gap in r²SCAN is typically 20 to 30% too narrow, by our tests.", "r²SCAN can choose the wrong magnetic order, or give one to a crystal that really has none."], "values": {"sites": {"Gd": {"isomer_shift_mm_per_s": 0.5, "quadrupole_coupling_mm_per_s": 8.81, "Vzz_1e21_V_per_m2": 20.0, "asymmetry": 0.5, "Vzz_axis": "at 63° to its shortest bond (to O)"}}}, "structure": {"cell": {"a": 3.607, "b": 13.329, "c": 9.272}, "sites": [["Cs", "4c", 0, 0.2726, 0.25], ["Gd", "4a", 0, 0, 0], ["Zn", "4c", 0, 0.5498, 0.25], ["O", "4c", 0, 0.9687, 0.25], ["O", "8f", 0, 0.3967, 0.5597]], "relaxed_in": "r²SCAN", "starting_structure": "a calculated one, made by putting other elements into a structure from the Materials Project or the Crystallography Open Database and relaxing it with the learned potential PET-OMat"}, "ground_state": {"method": "r²SCAN", "program": "dft", "energy_above_hull_meV_per_atom": 22, "magnetic_order": "antiferromagnetic"}, "notes_on_the_results": {"notes": ["No hyperfine field is given, since in our tests at Eu and Gd its contact part was 3 to 8 times the whole measured field."]}, "run_times": {"this_property": ["r²SCAN single point with electric field gradients (24 atoms, 96 k-points, spin-polarised): 71 s on 16 vCPUs (Intel Xeon)."]}}